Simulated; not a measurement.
{"formula": "Mg2Te3O8", "space_group": "C2/c", "property": "surface energy and band edges", "of": {"face": "(0 0 1)", "termination": "O, with Te at 0.35 Å beneath it as cut"}, "method": {"name": "r²SCAN on a slab, with HSE06 for the band edges that are marked so", "program": "dft", "known_error": "In our tests on ten faces, ionisation energies were on average 0.4 eV off in HSE06 and 0.8 in r²SCAN, and up to 1.1 and 1.7 too low (MgO), and seven faces' affinities 0.3 and 0.4 eV off on average, and up to 0.9 and 1.2; the surface energy is untested."}, "notes": ["The cut breaks 6.0 Mg–O (2.26 Å) and 6.0 Te–O (2.33 Å) bonds per nm², for the two new faces together.", "The slab is bare and stoichiometric. A learned potential (PET-OMat) chose its cut and starting positions, from which r²SCAN relaxed it, with its middle held. A reconstruction may have been missed.", "The values leave out spin–orbit coupling.", "The remaining notes are on the crystal's structure and ground state.", "The gap in r²SCAN is typically 20 to 30% too narrow, by our tests."], "values": {"surface_energy_J_per_m2": 0.5, "ionisation_energy_eV": 6.25, "electron_affinity_eV": 2.32, "ionisation_energy_hse06_eV": 6.77, "electron_affinity_hse06_eV": 1.99, "gap_at_face_eV": 3.93, "tensile_surface_stress_averaged_over_directions_N_per_m": 0.0, "outer_atoms_move_out_from_slab_middle_A": {"O": -0.02}}, "structure": {"cell": {"a": 12.64, "b": 5.232, "c": 11.616, "beta": 98.52}, "sites": [["Mg", "8f", 0.2322, 0.1917, 0.3528], ["Te", "4e", 0, 0.8405, 0.25], ["Te", "8f", 0.1366, 0.1881, 0.0568], ["O", "8f", 0.0804, 0.0659, 0.3528], ["O", "8f", 0.1143, 0.1334, 0.636], ["O", "8f", 0.2005, 0.3544, 0.1926], ["O", "8f", 0.2369, 0.4916, 0.9733]], "relaxed_in": "r²SCAN", "starting_structure": "a calculated one from the Materials Project", "slab": {"atoms": 52, "thickness_A": 23.0, "surface_cell": {"a": 5.23, "b": 6.84, "gamma": 112.5}}}, "ground_state": {"method": "r²SCAN", "program": "dft", "energy_above_hull_meV_per_atom": 0, "magnetic_order": "none"}, "run_times": {"this_property": ["The learned potential PET-OMat, first guess at the structure, which DFT may not use (26 atoms): 8 s on 4 vCPUs (Intel Xeon).", "The learned potential PET-OMat, screening and relaxations of candidate slabs, 4 runs (at most 128 atoms): from 65 s (1 face) to 16 min (13 faces) on 16 vCPUs (AMD EPYC), summing to 25 min.", "r²SCAN relaxation in a fixed cell, 8 runs (cell with vacuum): from 14 s (26 atoms, 12 k-points, 8 steps) to 67 s (78 atoms, 8 k-points, 7 steps) on 16 vCPUs (AMD EPYC), summing to 6.1 min.", "r²SCAN single point, 11 runs (cell with vacuum): from 12 s (52 atoms, 3 k-points) to 40 s (78 atoms, 8 k-points) on 16 vCPUs (AMD EPYC), summing to 4.4 min.", "r²SCAN single point, 3 runs (26 atoms): from 14 s (6 k-points, cell with vacuum) to 22 s (12 k-points, cell with vacuum) on 4 vCPUs (AMD EPYC), summing to 53 s.", "r²SCAN single point, 2 runs (26 atoms): 13 s (40 k-points) and 22 s (36 k-points) on 4 vCPUs.", "r²SCAN single point with band energies, 4 runs (cell with vacuum): from 35 s (52 atoms, 12 k-points, bands at 29 k-points) to 1.7 min (78 atoms, 8 k-points, bands at 22 k-points) on 16 vCPUs (AMD EPYC), summing to 4.5 min.", "r²SCAN single point with band energies, 2 runs (26 atoms, bands at 1 k-point): 10 s (15 k-points) and 16 s (24 k-points) on 4 vCPUs (AMD EPYC).", "HSE06 single point with band energies (26 atoms, 15 k-points, bands at 3 k-points): 28 s on 16 vCPUs (Intel Xeon).", "HSE06 single point, 4 runs (cell with vacuum): from 21 s (26 atoms, 6 k-points) to 1.9 min (52 atoms, 6 k-points) on 16 vCPUs (AMD EPYC), summing to 4.9 min.", "Together these used 12 vCPU-hours.", "These runs were for 4 cuts of its faces together."]}}